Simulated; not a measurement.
{"formula": "Sr8Au3In4N5", "space_group": "Immm", "property": "orbital make-up of the electronic states", "method": {"name": "r²SCAN, with Löwdin's projections of the states", "program": "our DFT code", "known_error": "In our tests on 61 crystals, our DFT code and VASP agreed within 0.05 eV on a centre and 1 point on a share nine times in ten, but another choice of orbitals often changes a share by 10 to 60% of itself, and typically moves a centre by 0.1 eV, or by 0.3 for an early metal's d and 0.7 for a metal's p."}, "notes": ["Our DFT code projects the states on free atoms' orbitals, made orthogonal by Löwdin's method, and our own script averages over energy, so counts and shares are approximate.", "A shell's centre is the mean energy of the middle 80% of its filled states, over all its element's atoms, and its marks are the means around their 10% and 90% points. Its count includes its share of the bonds, so a formally empty shell has one too.", "What a shell has below the lowest energy that is counted, as in the 2s bands of N, O and F, is left out, so its count can be short.", "Energies are from the Fermi level, and states are counted down to −12 eV, or −17 for In 5s. A shell may have gaps between its marks, so its centre is a mean and needn't be a level. Weight in a distant band can pull a mark far out, and the centre too.", "Densities of states are of both spins, and are converged to about 5%, except beside narrow peaks and in dips. Those at the Fermi level are averaged over about 0.1 eV, so beside a steep edge they take in its tail.", "The rest of the states lies in shells that aren't named, such as most elements' outer s, or in no orbital, as between the atoms. Most metals' empty p shells aren't projected on, so their neighbours' counts and shares take in part of that weight.", "The empty d shell of Sr is projected on for the shares, and not for the counts.", "The d shell of Sr is wide enough to take in part of the neighbours' states, so its weight at the Fermi level can be too high.", "These states are calculated without spin–orbit coupling, which would split Au 5d and In 5p."], "values": {"filled_shells": {"Au 5d": {"electrons_per_atom": 9.3, "centre_eV": -5.17, "lower_mark_eV": -5.9, "upper_mark_eV": -3.3}, "In 5s": {"electrons_per_atom": 1.4, "centre_eV": -4.87, "lower_mark_eV": -8.0, "upper_mark_eV": -1.9}, "In 5p": {"electrons_per_atom": 2.2, "centre_eV": -2.15, "lower_mark_eV": -6.1, "upper_mark_eV": -0.3}, "N 2p": {"electrons_per_atom": 4.7, "centre_eV": -2.55, "lower_mark_eV": -5.7, "upper_mark_eV": -1.0}}, "states_at_the_fermi_level_per_eV_per_atom": 0.15, "mean_states_per_eV_per_atom_in_ranges_from_the_fermi_level": {"−1.5 to 0 eV": 0.46, "−0.3 to 0 eV": 0.27, "0 to 0.3 eV": 0.13, "0 to 1.5 eV": 0.26}, "shares_at_the_fermi_level_percent": {"In 5p": 55, "Sr 4d": 24, "N 2p": 8, "In 5s": 2, "Au 5d": 2, "the rest": 8}, "states_at_the_fermi_level_per_eV_per_atom_of_its_element": {"Sr 4d": 0.093, "Au 5d": 0.023, "In 5s": 0.019, "In 5p": 0.43, "N 2p": 0.051}}, "structure": {"cell": {"a": 3.939, "b": 12.773, "c": 18.866}, "sites": [["Sr", "8l", 0, 0.3443, 0.4021], ["Sr", "8l", 0, 0.3511, 0.2117], ["Au", "2a", 0, 0, 0], ["Au", "4i", 0, 0, 0.1905], ["In", "4g", 0, 0.3544, 0], ["In", "4i", 0, 0, 0.417], ["N", "2b", 0, 0.5, 0.5], ["N", "8l", 0, 0.1628, 0.1929]], "relaxed_in": "r²SCAN", "starting_structure": "a calculated one from the Open Quantum Materials Database"}, "ground_state": {"method": "r²SCAN", "program": "our DFT code", "energy_above_hull_meV_per_atom": 69, "magnetic_order": "none"}, "notes_on_the_results": {"notes": ["Within 1.5 eV of the Fermi level the density of states, per eV and atom and averaged over about 0.1 eV, is highest (1.02) at −1.10 eV. It stays above half of that from −1.63 to −0.93 eV, which reaches beyond those 1.5 eV. Within 1.5 eV of the Fermi level it is lowest (0.12) at +0.10 eV."]}, "run_times": {"this_property": ["Our DFT code, r²SCAN single point with density of states, 2 runs (20 atoms, 10×10×10 k-mesh, 18×18×18 k-mesh for the density of states): 7.1 to 15 min each on 16 vCPUs (Intel Xeon).", "Of these, the runs added for the analysis of the shells (methods run: r²SCAN) used 4.1 vCPU-hours.", "Of these, the runs added for the analysis of the Fermi level (methods run: r²SCAN) used 1.9 vCPU-hours.", "A calculation may also rest on runs that weren't added for it."]}}